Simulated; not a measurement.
{"material": "amorphous Hf₉₅Nb₅ oxide", "nominal_atomic_percent": {"Hf": 31.4, "Nb": 1.65, "O": 66.94}, "how_its_cells_were_made": "The learned potential PET-MAD-S 1.6 cooled 6 melts of about 100 atoms (starting temperature 4200 to 4500 K) at 92 to 99 K/ps, with its pressure corrected to DFT's, to 45% of their starting temperature, and then to 300 K in a few ps. VASP, in r²SCAN+rVV10 without spin, then relaxed each glass's atoms and volume at 0 K. Springs kept the hot anions from pairing. So fast a quench leaves more disorder than a real glass has, and the composition may really crystallise or unmix.", "cell": "Number 4 of 6. One cell's values scatter about the glass's.", "atoms_in_the_cell": {"Hf": 33, "O": 66}, "structure": {"method": "A learned potential's quench, last relaxed in r²SCAN+rVV10 by our DFT code.", "cubic_cell_side_angstrom": 10.634, "positions_angstrom": {"Hf": [[5.32, 0.48, 6.61], [8.68, 4.54, 3.76], [3.09, 7.91, 6.12], [3.57, 7.15, 2.77], [1.15, 5.72, 4.82], [7.05, 3.3, 6.6], [2.39, 0.52, 8.33], [0.24, 6.26, 1.17], [9.78, 1.1, 9.29], [1.31, 5.85, 8.2], [8.09, 10.42, 0.96], [8.15, 1.0, 4.25], [8.66, 6.48, 6.37], [8.31, 5.49, 9.47], [2.18, 3.39, 10.28], [5.19, 1.23, 3.15], [0.22, 1.51, 2.54], [8.07, 2.81, 1.01], [10.43, 2.77, 6.17], [1.02, 9.03, 2.94], [5.65, 1.17, 9.82], [2.48, 1.22, 5.03], [3.42, 3.83, 6.7], [0.08, 9.83, 6.14], [3.08, 7.81, 10.0], [5.55, 4.67, 1.31], [8.56, 8.48, 3.47], [6.34, 7.86, 0.12], [2.92, 3.5, 2.77], [6.29, 8.5, 7.71], [5.43, 5.9, 5.09], [2.99, 0.17, 1.07], [9.82, 8.27, 8.99]], "O": [[6.48, 9.89, 10.36], [2.17, 9.72, 6.59], [4.28, 0.31, 4.77], [3.36, 5.73, 5.72], [5.3, 4.39, 6.61], [9.39, 6.8, 10.59], [0.13, 10.17, 8.25], [8.27, 6.71, 4.28], [3.27, 3.13, 4.79], [1.1, 6.99, 6.41], [4.69, 9.04, 6.65], [9.31, 9.78, 10.19], [10.19, 7.98, 2.1], [7.45, 4.46, 2.13], [0.99, 5.07, 10.19], [0.85, 2.6, 4.25], [9.18, 2.69, 2.86], [1.09, 10.63, 4.2], [2.4, 5.37, 3.21], [1.98, 7.64, 4.16], [9.31, 2.4, 7.81], [1.06, 1.82, 9.37], [5.11, 5.74, 3.05], [4.56, 7.27, 0.93], [10.43, 5.37, 2.94], [5.01, 8.05, 9.24], [4.48, 0.14, 8.5], [9.88, 5.07, 5.47], [3.12, 9.2, 2.32], [1.05, 10.56, 1.53], [9.69, 1.46, 0.75], [6.97, 10.26, 7.31], [3.5, 1.74, 6.92], [7.38, 9.8, 4.4], [9.87, 6.15, 8.14], [6.64, 7.03, 6.37], [9.3, 8.38, 6.97], [3.0, 1.38, 2.85], [1.3, 4.3, 6.52], [4.96, 3.13, 2.75], [7.0, 4.65, 4.91], [9.34, 10.52, 2.81], [1.14, 1.33, 6.66], [7.14, 1.22, 2.35], [4.48, 7.67, 4.54], [3.03, 7.01, 8.09], [7.75, 1.34, 10.1], [3.54, 4.3, 0.91], [7.48, 8.58, 1.7], [2.8, 4.28, 8.57], [2.0, 7.21, 1.21], [8.62, 2.93, 5.23], [10.26, 8.63, 4.57], [4.95, 0.49, 1.29], [7.81, 4.91, 7.56], [7.67, 7.63, 9.02], [3.44, 1.69, 10.15], [2.65, 9.72, 9.95], [1.38, 2.88, 1.5], [9.04, 3.98, 10.41], [6.38, 1.71, 5.14], [9.57, 0.71, 5.62], [6.59, 5.79, 10.56], [1.04, 7.6, 9.39], [6.09, 2.1, 7.92], [6.09, 3.01, 0.26]]}}, "density": {"method": "The volume that VASP's r²SCAN+rVV10 gave after the learned potential's quench.", "known_error": "It was 4% from the measured density (root mean square) in 45 oxide glasses and dense films.", "g_per_cm3": 9.59}, "thermal_conductivity": {"method": "Calculated by the harmonic theory of Allen and Feldman, in r²SCAN+rVV10 without spin, by our plane-wave PAW DFT code. That relaxed the cell's atoms again at its volume, to 0.003 eV/Å, and found its force constants by perturbation theory, at 500 eV and Γ. They were interpolated to 4×4×4 wavevectors, with the long-ranged forces of the Born charges. A mode's diffusivity sums its couplings to the others by the heat flux, and we gave that sum's delta function a Gaussian's standard deviation of 1.2 meV, which is four spacings of the lower half of the modes. The modes have Bose–Einstein statistics, and the structure is frozen at every temperature. Anharmonicity, the long free paths of sound waves, any electrons' heat and a film's interfaces are left out.", "known_error": "It usually reads low, and it failed its check on films. For about 55 bulk oxide glasses at room temperature, it gave a median 0.8 of the measured value, and 0.65 to 1.1 for eight in ten. About a quarter of those were measured as diffusivities, which we multiplied by our own heat capacities. For 19 oxide and nitride films the median was 0.8 too, but that range was 0.5 to 1.6, and it predicted the changes between one laboratory's films no better than assuming none. In–Zn and In–Ga–Zn oxides read 0.45 to 0.75, and no oxide of Hf or Zr could be checked. Other temperatures are nearly unchecked, and the cold values can be much lower still, as Si₃N₄'s was at 100 K.", "at_300_k_w_per_m_k": 0.872, "along_x_y_and_z_at_300_k_w_per_m_k": [0.872, 0.815, 0.93], "by_temperature_w_per_m_k": {"100 K": 0.423, "150 K": 0.587, "200 K": 0.713, "250 K": 0.806, "300 K": 0.872, "400 K": 0.956, "500 K": 1.0, "600 K": 1.03}}, "dielectric_response": {"method": "Perturbation theory in r²SCAN+rVV10 by our DFT code, on a shifted 2×2×2 mesh, with the ions' part from the harmonic modes at Γ. One soft mode can dominate that part in a cell.", "known_error": "These weren't themselves checked against measurements. In 356 oxide cells both constants were a median 2% above those of a method in VASP, whose static constant erred by about 25% against measured oxides. That one was 1.6 to 1.8 times too high for five of nine films with much La or Zr, and only 0.4 to 0.6 of the four highest measured constants, those of Nb₂O₅, SrTa₂O₆, LaLuO₃ and a bismuth borate.", "electronic_dielectric_constant": 4.43, "static_dielectric_constant": 19.9, "mean_born_charges_e": {"Hf": 5.01, "O": -2.5}}, "run_times": ["r²SCAN+rVV10 relaxation, perturbation theory with a field and Allen–Feldman sums in our DFT code (99 atoms): 779 s on 16 vCPUs (AMD EPYC)."]}